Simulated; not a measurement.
{"formula": "LiPbNpCl6", "space_group": "P-31c", "property": "relaxed structure and formation energy", "method": {"name": "r²SCAN+U (U = 1 eV on Np)", "program": "dft", "known_error": "On 18 oxides and halides of Np and Pu in our tests, each left out of the fit of its elements' energies, it missed measured formation enthalpies by 0.04 eV per atom on average, but, partly against estimated enthalpies, it put some halides 0.05 to 0.27 too low."}, "notes": ["A learned potential took the relaxation's first steps, and DFT finished it. No distortion of lower symmetry was looked for, except any that an order of spins or orbitals brings, so the crystal may be unstable against one.", "The values with spin–orbit coupling rest on a further run, with no atom moved and the spins started along c. All the others leave it out. Without spin–orbit coupling, the formation energy of a compound of Pb or Bi is probably too low.", "The hull is built from a list of measured and predicted phases of these elements, in the same method. Most of those were relaxed by a learned potential and then loosely by DFT, which in a few left the potential's cell as it was.", "The energies of the metals with a U, and of O₂, F₂ and Cl₂, each have a shift that is fitted to measured formation enthalpies.", "In our tests on halides, partly against estimated enthalpies, the method favoured trivalent Np too much, by up to 0.25 eV per atom, which bears on the energy above the hull.", "The formation energy is relative to bcc Li, fcc Pb, Np's fitted energy and Cl₂'s fitted energy.", "Our list of phases has no other structure of this formula, so none was compared.", "The moments on neptunium are the spins alone, without the orbital moment, which opposes the spin and is usually as large or larger. The real moments on neptunium, and their order, may be quite different, or they may vanish.", "Neptunium has no stable isotope, so this crystal is radioactive.", "The formation energy isn't corrected for spin–orbit coupling.", "In our tests on NpO₂ and PuO₂, the gap in r²SCAN+U was 0.9 to 1.4 eV too narrow (against the measured gaps in McCleskey et al., J. Appl. Phys. 113, 013515, 2013).", "With spin–orbit coupling a gap in r²SCAN+U is usually too narrow, so it needn't be nearer the real one than the gap without.", "r²SCAN+U can choose the wrong magnetic order, or give one to a crystal that really has none."], "caution": "Some of these results are doubtful; see the notes after them.", "values": {"formation_energy_eV_per_atom": -1.953, "energy_above_hull_meV_per_atom": 59, "band_gap_eV": 2.74, "gap_is_direct": true, "least_direct_gap_eV": 2.74, "density_g_per_cm3": 4.34, "volume_Å3_per_atom": 28.25, "magnetic_order": "ferromagnetic", "kind_of_order_is_decided_in_this_method": false, "net_moment_μB_per_formula_unit": 4.0, "band_gap_with_spin_orbit_eV": 1.83, "dimensions_of_bonding": 3, "is_polar": false, "nearest_neighbours_Å": {"Li–Cl": 2.61, "Np–Cl": 2.75, "Pb–Cl": 2.91}, "neighbours": {"Li": "6 Cl at 2.61 Å [LiCl₆ octahedron]", "Pb": "6 Cl at 2.91 Å [PbCl₆ octahedron]", "Np": "6 Cl at 2.75 Å [NpCl₆ octahedron, angles 83 to 93°]", "Cl": "1 Li at 2.61 Å, 1 Np at 2.75 Å and 1 Pb at 2.91 Å"}, "shortest_distances_of_other_pairs_Å": {"Li–Np": 3.93}, "lowest_mixture_of_other_formulas": [{"formula": "NpCl3", "space_group": "P6_3/m", "share_of_atoms": 0.444, "formation_energy_eV_per_atom": -2.461, "structure_is_from": "the Materials Project"}, {"formula": "PbCl2", "space_group": "Pnma", "share_of_atoms": 0.333, "formation_energy_eV_per_atom": -1.383, "structure_is_from": "the Materials Project"}, {"formula": "LiCl", "space_group": "Fm-3m", "share_of_atoms": 0.222, "formation_energy_eV_per_atom": -2.059, "structure_is_from": "the Materials Project"}], "energy_above_that_mixture_meV_per_atom": 59}, "structure": {"cell": {"a": 6.803, "c": 12.687}, "sites": [["Li", "2c", "1/3", "2/3", 0.25], ["Pb", "2b", 0, 0, 0], ["Np", "2d", "2/3", "1/3", 0.25], ["Cl", "12i", 0.017, 0.361, 0.1299]], "relaxed_in": "r²SCAN+U (U = 1 eV on Np)", "before_relaxation": {"source": "a calculated one from the Alexandria database", "space_group": "P-31c", "cell": {"a": 6.863, "c": 12.658}, "sites": [["Li", "2c", "1/3", "2/3", 0.25], ["Pb", "2b", 0, 0, 0], ["Np", "2d", "2/3", "1/3", 0.25], ["Cl", "12i", 0.0132, 0.3584, 0.1325]]}}, "notes_on_the_results": {"notes": ["The lowest orders that were compared lie within 1 meV per magnetic atom of each other, so in this method the crystal would order only below about 10 K, if at all, unless other pairs of spins couple more strongly.", "Through its 6 Cl, Li shares edges with 3 Np, and corners with 6 Pb. Through its 6 Cl, Pb shares corners with 6 Li and 6 Np. Through its 6 Cl, Np shares edges with 3 Li, and corners with 6 Pb.", "The magnetic order is undecided, since the lowest states are too close to rank with confidence.", "The gap depends on the order: in r²SCAN+U and on the same k-points, another state, with opposed spins and no net moment, has a gap that is 0.06 eV wider.", "Occupations of the f shells' natural orbitals, out of 1 for each spin, with U = 1 eV on Np: Np, majority 1.00 × 3, 0.99, 0.04 × 2, 0.01 and minority 0.03 × 3, 0.01 × 3, 0.00. These 5f orbitals are found without spin–orbit coupling, which would mix them, so the real states are combinations of them.", "The electrons with a U may settle in several states, and this is the lowest that a search found in this cell.", "The band gap is direct, at Γ. Both edges of the gap belong to the majority spin. The conduction bands are as low at a point near k = (0.22, 0.17, 0.08), to within 0.01 eV. Here k is in the reciprocal axes of the conventional cell."]}, "run_times": {"relaxation_and_ground_state": ["The learned potential PET-OMat, first guess at the structure, which DFT may not use (18 atoms): 8 s on 4 vCPUs (Intel Xeon).", "r²SCAN+U single point, 7 runs (18 atoms, spin-polarised): from 27 s (12 k-points, light settings) to 2.0 min (32 k-points) on 4 vCPUs (Intel Xeon), summing to 6.6 min.", "r²SCAN+U single point, 6 runs (spin-polarised): from 15 s (36 atoms, 9 k-points, light settings) to 38 s (18 atoms, 75 k-points) on 16 vCPUs (Intel Xeon), summing to 2.9 min.", "r²SCAN+U search for the lowest filling of the orbitals, 2 runs (18 atoms, 12 k-points, spin-polarised, light settings): 31 to 85 s each on 4 vCPUs (Intel Xeon).", "r²SCAN+U relaxation (18 atoms, 32 k-points, spin-polarised, 6 steps): 88 s on 16 vCPUs (Intel Xeon).", "r²SCAN+U single point with band energies, 3 runs (18 atoms, spin-polarised): from 17 s (18 k-points, bands at 12 k-points) to 41 s (75 k-points, bands at 15 k-points) on 16 vCPUs (Intel Xeon), summing to 93 s.", "r²SCAN+U+SOC single point with band energies, 2 runs (18 atoms, 18 k-points): 2.0 min (bands at 12 k-points) and 12 min (with a search for the band edges over many further k-points) on 16 vCPUs (Intel Xeon).", "Together these used 6.0 vCPU-hours."]}}